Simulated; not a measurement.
{"formula": "Sr2IrSn8", "space_group": "P4/mmm", "property": "relaxed structure and formation energy", "method": {"name": "r²SCAN", "program": "dft", "known_error": "On alloys and other crystals with few anions or none in our tests, it missed measured formation enthalpies by 0.05 eV per atom and volumes by 1.5% on average. Its competing phases and elements may have used any of our builds. Put on one zero, their energies agreed within 0.13 meV per atom in nine of ten, but about one magnetic run in fifty ended in another state."}, "notes": ["A learned potential took the relaxation's first steps, and DFT finished it. No distortion of lower symmetry was looked for, except any that an order of spins or orbitals brings, so the crystal may be unstable against one.", "The values with spin–orbit coupling rest on a further run, with no atom moved. All the others leave it out.", "The hull is built from a list of measured and predicted phases of these elements, in the same method. Most of those were relaxed by a learned potential and then loosely by DFT, which in a few left the potential's cell as it was.", "In our tests the cohesive energies of 22 transition metals missed by 0.4 eV per atom on average, and a compound carries its elements' errors in proportion.", "The states at the Fermi level are averaged over about 0.1 eV.", "A label such as Sn1 counts that element's sites, in the structure's order.", "The formation energy is relative to fcc Sr (ferromagnetic in r²SCAN, unlike the real metal; the moments lower that metal by about 8 meV per Sr atom), fcc Ir and grey Sn.", "Our list of phases has no other structure of this formula, so none was compared.", "r²SCAN puts grey tin, the reference for Sn, about 0.1 eV per atom too far below white tin, the metal (against the real difference in Mehl et al., arXiv:2010.07168). So a metal's formation energy can be about 0.1 eV too high for each Sn atom, as our fit to measured intermetallics also finds, with a wide scatter. That changes its energy above the hull only where elemental Sn is a competing phase."], "structure": {"cell": {"a": 4.769, "c": 12.734}, "sites": [["Sr", "2g", 0, 0, 0.3046], ["Ir", "1a", 0, 0, 0], ["Sn", "2e", 0, 0.5, 0.5], ["Sn", "2h", 0.5, 0.5, 0.302], ["Sn", "4i", 0, 0.5, 0.1176]], "relaxed_in": "r²SCAN", "before_relaxation": {"source": "a calculated one from the Alexandria database", "space_group": "P4/mmm", "cell": {"a": 4.805, "c": 12.75}, "sites": [["Sr", "2g", 0, 0, 0.3048], ["Ir", "1a", 0, 0, 0], ["Sn", "2e", 0, 0.5, 0.5], ["Sn", "2h", 0.5, 0.5, 0.3066], ["Sn", "4i", 0, 0.5, 0.1183]]}}, "values": {"formation_energy_eV_per_atom": -0.32, "energy_above_hull_meV_per_atom": 93, "cohesive_energy_eV_per_atom": 3.67, "band_gap_eV": 0.0, "states_at_fermi_level_per_eV_per_atom": 0.24, "unenhanced_sommerfeld_coefficient_mJ_per_K2_per_mol_of_atoms": 0.56, "density_g_per_cm3": 7.55, "volume_Å3_per_atom": 26.33, "magnetic_order": "none", "formation_energy_with_spin_orbit_eV_per_atom": -0.315, "band_gap_with_spin_orbit_eV": 0.0, "states_at_fermi_level_with_spin_orbit_per_eV_per_atom": 0.25, "dimensions_of_bonding": 3, "is_polar": false, "nearest_neighbours_Å": {"Ir–Sn": 2.82, "Sn–Sn": 2.99, "Sr–Sn": 3.37}, "neighbours": {"Sr": "12 Sn (8 at 3.37 and 4 at 3.45 Å)", "Ir": "8 Sn at 2.82 Å [cube]", "Sn1": "8 Sn (4 at 3.37 and 4 at 3.47 Å) and 4 Sr at 3.45 Å", "Sn2": "8 Sn (4 at 3.35 and 4 at 3.47 Å) and 4 Sr at 3.37 Å", "Sn3": "2 Ir at 2.82 Å, 7 Sn (1 at 2.99, 2 at 3.35 and 4 at 3.37 Å) and 2 Sr at 3.37 Å"}, "shortest_distances_of_other_pairs_Å": {"Sr–Ir": 3.88}, "lowest_mixture_of_other_formulas": [{"formula": "Sr3Ir4Sn13", "space_group": "Pm-3n", "share_of_atoms": 0.455, "formation_energy_eV_per_atom": -0.455, "structure_is_from": "the Materials Project"}, {"formula": "SrSn2", "space_group": "P6_3mc", "share_of_atoms": 0.341, "formation_energy_eV_per_atom": -0.604, "structure_is_by_analogy": true}, {"formula": "Sn", "share_of_atoms": 0.204}], "energy_above_that_mixture_meV_per_atom": 93}, "notes_on_the_results": {"notes": ["No moments survive from a start with parallel spins."]}, "run_times": {"relaxation_and_ground_state": ["The learned potential PET-MAD, first guess at the structure, which DFT may not use (11 atoms): 11 s on 4 vCPUs (AMD EPYC).", "r²SCAN single point, 4 runs (11 atoms): from 7 s (128 k-points, light settings) to 16 s (324 k-points) on 4 vCPUs (AMD EPYC), summing to 46 s.", "r²SCAN relaxation (11 atoms, 128 k-points, 5 steps): 10 s on 16 vCPUs (AMD EPYC).", "r²SCAN single point with band energies (11 atoms, 144 k-points, bands at 102 k-points): 14 s on 16 vCPUs (AMD EPYC).", "r²SCAN single point with density of states (11 atoms, 72 k-points, 576-point k-mesh for the density of states): 17 s on 4 vCPUs (AMD EPYC).", "r²SCAN+SOC single point with density of states (11 atoms, 72 k-points, 576-point k-mesh for the density of states): 33 s on 16 vCPUs (AMD EPYC).", "Together these used 20 vCPU-minutes."]}}